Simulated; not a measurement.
{"formula": "C10H8CdClN3O2", "space_group": "P-1", "property": "surface energy and band edges", "of": {"face": "(0 1 0)", "termination": "Cl, with 2 H at 0.68 Å beneath it as cut"}, "method": {"name": "r²SCAN+rVV10 on a slab, with HSE06 for the band edges that are marked so", "program": "dft", "known_error": "In our tests on ten faces, ionisation energies were on average 0.4 eV off in HSE06 and 0.8 in r²SCAN, and up to 1.1 and 1.7 too low (MgO), and seven faces' affinities 0.3 and 0.4 eV off on average, and up to 0.9 and 1.2; the surface energy is untested."}, "notes": ["Layers, chains or molecules can stay where the learned potential left them, with forces under the limit, so the outer atoms' moves are unsure.", "The cut parts a slightly buckled plane of atoms, and a face that ends in the whole plane can have very different values.", "The cut breaks 2.9 Cd–Cl (2.65 Å) bonds per nm², for the two new faces together.", "The slab is bare and stoichiometric. A learned potential (PET-OMat) chose its cut and starting positions, from which r²SCAN+rVV10 relaxed it, with its middle held. A reconstruction may have been missed.", "The remaining notes are on the crystal's structure and ground state.", "The gap in r²SCAN+rVV10 is typically 20 to 30% too narrow, by our tests."], "caution": "Some of these results are doubtful; see the notes after them.", "values": {"surface_energy_J_per_m2": 0.23, "ionisation_energy_eV": 6.68, "electron_affinity_eV": 3.66, "ionisation_energy_hse06_eV": 7.11, "electron_affinity_hse06_eV": 3.31, "gap_at_face_eV": 3.02, "tensile_surface_stress_averaged_over_directions_N_per_m": -0.1, "outer_atoms_move_out_from_slab_middle_A": {"Cl": -0.27}}, "structure": {"cell": {"a": 7.847, "b": 8.47, "c": 9.023, "alpha": 88.19, "beta": 75.82, "gamma": 70.32}, "sites": [["Cd", "2i", 0.0569, 0.303, 0.3754], ["C", "2i", 0.0629, 0.2761, 0.0224], ["C", "2i", 0.0916, 0.7772, 0.8968], ["C", "2i", 0.1116, 0.2773, 0.8635], ["C", "2i", 0.2139, 0.8344, 0.9524], ["C", "2i", 0.2431, 0.0111, 0.4802], ["C", "2i", 0.2633, 0.3249, 0.7933], ["C", "2i", 0.3024, 0.3692, 0.0404], ["C", "2i", 0.3309, 0.8672, 0.8231], ["C", "2i", 0.3527, 0.849, 0.5417], ["C", "2i", 0.362, 0.3708, 0.8827], ["O", "2i", 0.0968, 0.111, 0.5654], ["O", "2i", 0.3108, 0.0371, 0.344], ["N", "2i", 0.1328, 0.7751, 0.7437], ["N", "2i", 0.1569, 0.323, 0.1091], ["N", "2i", 0.2783, 0.829, 0.701], ["H", "2i", 0.0346, 0.2395, 0.7953], ["H", "2i", 0.2162, 0.8519, 0.0698], ["H", "2i", 0.3017, 0.3289, 0.6699], ["H", "2i", 0.3568, 0.7424, 0.4741], ["H", "2i", 0.3715, 0.4067, 0.1164], ["H", "2i", 0.4458, 0.9143, 0.8064], ["H", "2i", 0.4816, 0.4081, 0.831], ["H", "2i", 0.4956, 0.8457, 0.5284], ["Cl", "2i", 0.2373, 0.4932, 0.424]], "relaxed_in": "r²SCAN+rVV10", "starting_structure": "a measured one from the Crystallography Open Database", "slab": {"atoms": 150, "thickness_A": 23.9, "surface_cell": {"a": 7.85, "b": 9.02, "gamma": 104.2}}}, "ground_state": {"method": "r²SCAN+rVV10", "program": "dft", "energy_above_hull_meV_per_atom": 212, "magnetic_order": "none"}, "notes_on_the_results": {"notes": ["Relaxing moves H atoms by up to 1.1 Å, so the values are of a face that has rearranged, and may no longer end as it was cut."]}, "run_times": {"this_property": ["The learned potential PET-OMat, first guess at the structure, which DFT may not use (50 atoms): 16 s on 4 vCPUs (Intel Xeon).", "The learned potential PET-OMat, screening and relaxations of candidate slabs, 5 runs: from 14 s (at most 128 atoms) to 20 min (at most 200 atoms, 6 faces) on 16 vCPUs (AMD EPYC), summing to 50 min.", "r²SCAN+rVV10 relaxation in a fixed cell, 5 runs (cell with vacuum): from 55 s (100 atoms, 4 k-points, 10 steps) to 4.9 min (200 atoms, 2 k-points, 17 steps) on 16 vCPUs, summing to 9.6 min.", "r²SCAN+rVV10 single point, 10 runs: from 11 s (50 atoms, 32 k-points) to 69 s (150 atoms, 9 k-points, cell with vacuum) on 16 vCPUs, summing to 4.8 min.", "r²SCAN+rVV10 single point with band energies, 4 runs: from 7 s (50 atoms, 12 k-points, bands at 1 k-point) to 92 s (150 atoms, 9 k-points, bands at 17 k-points, cell with vacuum) on 16 vCPUs, summing to 2.9 min.", "HSE06 single point with band energies (50 atoms, 12 k-points, bands at 3 k-points): 44 s on 16 vCPUs (Intel Xeon).", "HSE06 single point, 2 runs (100 atoms, 4 k-points, cell with vacuum): 63 to 69 s each on 16 vCPUs (AMD EPYC).", "Together these used 19 vCPU-hours.", "These runs were for 3 cuts of its faces together."]}}